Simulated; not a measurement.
{"formula": "CuCrHfS4", "space_group": "Cm", "property": "relaxed structure and formation energy", "method": {"name": "r²SCAN", "program": "dft", "known_error": "On compounds other than oxides and halides in our tests, it missed measured formation enthalpies by 0.06 eV per atom and volumes by 1.6% on average. Its competing phases and elements may have used any of our builds. Put on one zero, their energies agreed within 0.13 meV per atom in nine of ten, but about one magnetic run in fifty ended in another state."}, "notes": ["The values with spin–orbit coupling rest on a further run, with no atom moved and the spins started along c. All the others leave it out.", "The hull is built from a list of measured and predicted phases of these elements, in the same method. Most of those were relaxed by a learned potential and then loosely by DFT, which in a few left the potential's cell as it was.", "In our tests the cohesive energies of 22 transition metals missed by 0.4 eV per atom on average, and a compound carries its elements' errors in proportion.", "A label such as S1 counts that element's sites, in the structure's order.", "Its gap is called direct or indirect in the zone of the magnetic cell, which is twice as large as the crystal's primitive cell and folds its bands.", "r²SCAN can choose the wrong magnetic order, or give one to a crystal that really has none."], "caution": "Some of these results are doubtful; see the notes after them.", "values": {"formation_energy_eV_per_atom": -1.201, "energy_above_hull_meV_per_atom": 53, "cohesive_energy_eV_per_atom": 4.85, "band_gap_eV": 0.98, "gap_is_direct": false, "least_direct_gap_eV": 1.09, "density_g_per_cm3": 5.13, "volume_Å3_per_atom": 19.53, "magnetic_order": "antiferromagnetic", "kind_of_order_is_decided_in_this_method": true, "net_moment_μB_per_formula_unit": 0.0, "formation_energy_with_spin_orbit_eV_per_atom": -1.2, "band_gap_with_spin_orbit_eV": 0.96, "dimensions_of_bonding": 3, "is_polar": true, "nearest_neighbours_Å": {"Cu–S": 2.2, "Cr–S": 2.41, "Hf–S": 2.5}, "neighbours": {"Cu": "4 S (1 at 2.20, 1 at 2.33 and 2 at 2.35 Å) and 1 Cr at 2.70 Å [CuS₄, with angles of 95, 99 and 121°]", "Cr": "6 S (3 at 2.41, 1 at 2.48 and 2 at 2.53 Å) and 1 Cu at 2.70 Å [CrS₆ octahedron, angles 87 to 96°]", "Hf": "6 S at 2.50 to 2.56 Å [HfS₆ octahedron, angles 86 to 93°]", "S1": "1 Cu at 2.33 Å, 1 Cr at 2.48 Å and 2 Hf at 2.55 Å", "S2": "1 Cr at 2.41 Å and 2 Hf at 2.50 Å", "S3": "2 Cu at 2.35 Å, 2 Cr at 2.53 Å and 1 Hf at 2.54 Å", "S4": "1 Cu at 2.20 Å, 2 Cr at 2.41 Å and 1 Hf at 2.56 Å"}, "shortest_distances_of_other_pairs_Å": {"Cr–Hf": 3.54, "Cu–Cu": 3.58, "Cr–Cr": 3.58, "Hf–Hf": 3.58}, "lowest_mixture_of_other_formulas": [{"formula": "Cu2Cr3HfS8", "space_group": "Pmna", "share_of_atoms": 0.667, "formation_energy_eV_per_atom": -1.072, "structure_is_by_analogy": true}, {"formula": "HfS2", "space_group": "P-3m1", "share_of_atoms": 0.286, "formation_energy_eV_per_atom": -1.804, "structure_is_from": "the Materials Project"}, {"formula": "Cu", "share_of_atoms": 0.048}], "energy_above_that_mixture_meV_per_atom": 29}, "structure": {"cell": {"a": 12.552, "b": 3.58, "c": 6.156, "beta": 98.8}, "sites": [["Cu", "2a", 0, 0, 0], ["Cr", "2a", 0.2177, 0, 0.0653], ["Hf", "2a", 0.712, 0, 0.5598], ["S", "2a", 0.0974, 0, 0.7065], ["S", "2a", 0.3253, 0, 0.4253], ["S", "2a", 0.5968, 0, 0.1838], ["S", "2a", 0.8229, 0, -0.0543]], "relaxed_in": "r²SCAN", "before_relaxation": {"source": "a calculated one from the Materials Project", "space_group": "Cm", "cell": {"a": 13.121, "b": 3.576, "c": 6.041, "beta": 116.55}, "sites": [["Cu", "2a", 0, 0, 0], ["Cr", "2a", 0.2568, 0, 0.2268], ["Hf", "2a", 0.7444, 0, 0.7397], ["S", "2a", 0.1208, 0, 0.785], ["S", "2a", 0.3693, 0, 0.6754], ["S", "2a", 0.6361, 0, 0.266], ["S", "2a", 0.876, 0, 0.1964]]}}, "notes_on_the_results": {"notes": ["DFT reaches this structure both by itself and after a learned potential has taken the relaxation's first steps. No distortion of lower symmetry was looked for, except any that an order of spins or orbitals brings, so the crystal may be unstable against one.", "The crystal's relaxation moved far from the starting structure.", "Through its 4 S, Cu shares a face with 1 Cr, and corners with 2 Cu (Cu–S–Cu 99°), 4 Cr and 5 Hf. Through its 6 S, Cr shares a face with 1 Cu, edges with 2 Cr and 4 Hf, and corners with 4 Cu. Through its 6 S, Hf shares edges with 4 Cr and 2 Hf, and corners with 5 Cu.", "The formation energy is relative to fcc Cu, antiferromagnetic bcc Cr, hcp Hf and orthorhombic S₈.", "The crystal lies 53 meV per atom above another structure of this formula, one from the Materials Project in space group Imma. That structure has a formation energy of −1.254 eV per atom and 18.6 Å³ per atom, and is listed with 14 atoms in its primitive cell. On its own mesh of k-points, that structure's gap is 0.5 eV in r²SCAN (a full calculation may find another magnetic order, and a gap that differs by about 1 eV).", "Without a U, the gap in r²SCAN of a compound with moments on an open d shell can be several times too narrow."]}, "run_times": {"relaxation_and_ground_state": ["The learned potential PET-OMat, first guess at the structure, which DFT may not use (7 atoms): 8 s on 4 vCPUs (AMD EPYC).", "r²SCAN single point, 14 runs: from 10 s (7 atoms, 80 k-points, light settings) to 40 s (7 atoms, 270 k-points, spin-polarised) on 4 vCPUs (Intel Xeon), summing to 5.8 min.", "r²SCAN single point, 8 runs (spin-polarised): from 11 s (14 atoms, 40 k-points, light settings) to 45 s (28 atoms, 36 k-points, light settings) on 16 vCPUs (Intel Xeon), summing to 3.0 min.", "r²SCAN relaxation, 2 runs (7 atoms, spin-polarised): 7 s (80 k-points, 2 steps) and 15 s (128 k-points, 6 steps) on 16 vCPUs.", "r²SCAN relaxation (7 atoms, 64 k-points, spin-polarised, 10 steps): 44 s on 4 vCPUs (Intel Xeon).", "r²SCAN single point with band energies, 2 runs (14 atoms, 135 k-points, spin-polarised): 33 s (bands at 34 k-points) and 45 s (bands at 96 k-points) on 16 vCPUs (Intel Xeon).", "r²SCAN single point with band energies (14 atoms, 24 k-points, bands at 11 k-points, spin-polarised): 29 s on 4 vCPUs (Intel Xeon).", "r²SCAN+SOC single point with band energies (14 atoms, 24 k-points, bands at 11 k-points): 31 s on 16 vCPUs (Intel Xeon).", "Together these used 1.9 vCPU-hours."]}}